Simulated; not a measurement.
{"formula": "WO2", "space_group": "P2_1/c", "property": "cell", "units": {"volume": "Å³ per atom", "a": "Å", "b": "Å", "c": "Å", "β": "degrees"}, "notes": ["A calculated cell leaves out zero-point and thermal expansion, unless its method names them.", "The ground states with a U are in r²SCAN+U (U = 3 eV on W) and PBE+U (U = 6.2 eV on W).", "Each ground state has the lowest of a few collinear magnetic orders, which needn't be the real crystal's.", "A method without structure_from relaxed the crystal itself. Its time sums all of its runs on this crystal, with any search of magnetic orders. A method with structure_from starts from that ground state, whose runs its time leaves out, and so does one with relaxed_again_from, which then relaxes the crystal by its own method. Runs on elements and free atoms, which many crystals share, are mostly left out too. Machines differ, so like runs' times can differ severalfold. K-points are counted before symmetry."], "calculated": {"learned potentials": [{"method": "PET-OMATPES (a learned potential that was trained on r²SCAN), at its own relaxed structure and not DFT's", "program": "UPET 0.3.1; MACE 0.3.16; ASE 3.30", "calculation": "a look by learned potentials", "values": {"volume": 11.16}, "vCPU_hours": 2.0, "longest_run": "The learned potentials MACE-MPA-0, PET-MAD, PET-OMat and PET-OMATPES, relaxation in each (196 atoms): 4.3 min on 16 vCPUs (AMD EPYC)"}], "the local density approximation": [{"method": "LDA", "program": "our DFT code", "values": {"volume": 10.8, "a": 5.526, "b": 4.862, "c": 5.615, "β": 120.81}, "magnetic_order": "none", "vCPU_hours": 0.17, "longest_run": "Our DFT code, LDA single point (12 atoms, 672 k-points): 12 s on 4 vCPUs (AMD EPYC)"}], "GGAs": [{"method": "AM05", "program": "VASP 6.6.1", "values": {"volume": 11.01, "a": 5.566, "b": 4.896, "c": 5.654, "β": 120.95}, "magnetic_order": "none"}, {"method": "BLYP", "program": "our DFT code", "values": {"volume": 11.66, "a": 5.669, "b": 4.974, "c": 5.761, "β": 120.53}, "magnetic_order": "none", "vCPU_hours": 0.28, "longest_run": "Our DFT code, BLYP single point (12 atoms, 600 k-points): 28 s on 4 vCPUs (Intel Xeon)"}, {"method": "PBE", "program": "VASP 6.6.1", "values": {"volume": 11.34, "a": 5.616, "b": 4.941, "c": 5.711, "β": 120.79}, "magnetic_order": "none"}, {"method": "PBE", "program": "our DFT code", "values": {"volume": 11.33, "a": 5.616, "b": 4.937, "c": 5.709, "β": 120.8}, "magnetic_order": "none", "vCPU_hours": 0.28, "longest_run": "Our DFT code, PBE relaxation (12 atoms, 288 k-points, 7 steps): 15 s on 16 vCPUs (Intel Xeon)"}, {"method": "PBEsol", "program": "our DFT code", "values": {"volume": 11.02, "a": 5.564, "b": 4.896, "c": 5.655, "β": 120.88}, "magnetic_order": "none", "vCPU_hours": 0.22, "longest_run": "Our DFT code, PBEsol relaxation (12 atoms, 288 k-points, 7 steps): 12 s on 16 vCPUs (Intel Xeon)"}, {"method": "PBEsol", "program": "VASP 6.6.1", "values": {"volume": 11.03, "a": 5.563, "b": 4.901, "c": 5.657, "β": 120.87}, "magnetic_order": "none"}, {"method": "revPBE", "program": "our DFT code", "values": {"volume": 11.47, "a": 5.64, "b": 4.959, "c": 5.732, "β": 120.84}, "magnetic_order": "none", "vCPU_hours": 0.28, "longest_run": "Our DFT code, revPBE single point with band energies (12 atoms, 320 k-points, bands at 462 k-points): 17 s on 16 vCPUs (Intel Xeon)"}, {"method": "RPBE", "program": "our DFT code", "values": {"volume": 11.52, "a": 5.649, "b": 4.967, "c": 5.741, "β": 120.84}, "magnetic_order": "none", "vCPU_hours": 0.29, "longest_run": "Our DFT code, RPBE single point (12 atoms, 120 k-points, spin-polarised, light settings): 18 s on 4 vCPUs (Intel Xeon)"}], "GGAs with dispersion forces": [{"method": "BEEF-vdW", "program": "VASP 6.6.1", "values": {"volume": 11.42, "a": 5.623, "b": 4.949, "c": 5.721, "β": 120.61}, "magnetic_order": "none"}, {"method": "optB86b-vdW", "program": "VASP 6.6.1", "values": {"volume": 11.19, "a": 5.582, "b": 4.925, "c": 5.679, "β": 120.65}, "magnetic_order": "none"}, {"method": "optB88-vdW", "program": "VASP 6.6.1", "values": {"volume": 11.3, "a": 5.602, "b": 4.932, "c": 5.701, "β": 120.58}, "magnetic_order": "none"}, {"method": "PBE+D3", "program": "our DFT code", "values": {"volume": 11.19, "a": 5.587, "b": 4.92, "c": 5.683, "β": 120.76}, "magnetic_order": "none", "vCPU_hours": 0.29, "longest_run": "Our DFT code, PBE+D3 relaxation (12 atoms, 288 k-points, 8 steps): 14 s on 16 vCPUs (Intel Xeon)"}, {"method": "rev-vdW-DF2", "program": "VASP 6.6.1", "values": {"volume": 11.21, "a": 5.586, "b": 4.924, "c": 5.683, "β": 120.63}, "magnetic_order": "none"}, {"method": "revPBE+D3", "program": "our DFT code", "values": {"volume": 11.18, "a": 5.583, "b": 4.925, "c": 5.68, "β": 120.77}, "magnetic_order": "none", "vCPU_hours": 0.23, "longest_run": "Our DFT code, revPBE+D3 single point (24 atoms, 72 k-points, spin-polarised, light settings): 12 s on 4 vCPUs (AMD EPYC)"}, {"method": "rVV10", "program": "VASP 6.6.1", "values": {"volume": 11.56, "a": 5.642, "b": 4.963, "c": 5.742, "β": 120.39}, "magnetic_order": "none"}, {"method": "vdW-DF-cx", "program": "VASP 6.6.1", "values": {"volume": 11.09, "a": 5.569, "b": 4.911, "c": 5.664, "β": 120.74}, "magnetic_order": "none"}, {"method": "vdW-DF2", "program": "VASP 6.6.1", "values": {"volume": 11.93, "a": 5.703, "b": 5.007, "c": 5.803, "β": 120.21}, "magnetic_order": "none"}, {"method": "vdW-DF3-opt2", "program": "VASP 6.6.1", "values": {"volume": 11.17, "a": 5.582, "b": 4.917, "c": 5.679, "β": 120.65}, "magnetic_order": "none"}], "meta-GGAs": [{"method": "LAK", "program": "VASP 6.6.1", "notes": ["The ground state's runs didn't search the filling of the open d or f shell, so a state of lower energy, perhaps with a gap, may have been missed."], "values": {"volume": 11.37, "a": 5.601, "b": 4.944, "c": 5.719, "β": 120.49}, "magnetic_order": "antiferromagnetic, undecided"}, {"method": "MS2", "program": "VASP 6.6.1", "values": {"volume": 11.04, "a": 5.565, "b": 4.905, "c": 5.662, "β": 120.97}, "magnetic_order": "none"}, {"method": "revTPSS", "program": "VASP 6.6.1", "values": {"volume": 11.16, "a": 5.586, "b": 4.926, "c": 5.682, "β": 121.07}, "magnetic_order": "none"}, {"method": "r²SCAN", "program": "our DFT code", "values": {"volume": 11.09, "a": 5.563, "b": 4.91, "c": 5.672, "β": 120.8}, "magnetic_order": "none", "vCPU_hours": 0.37, "longest_run": "Our DFT code, r²SCAN relaxation (12 atoms, 288 k-points, 7 steps): 15 s on 16 vCPUs (Intel Xeon)"}, {"method": "r²SCAN", "program": "VASP 6.6.1", "values": {"volume": 11.09, "a": 5.563, "b": 4.91, "c": 5.672, "β": 120.77}, "magnetic_order": "none"}, {"method": "r²SCAN", "program": "ABINIT 10.8.3", "values": {"volume": 11.12, "a": 5.567, "b": 4.913, "c": 5.677, "β": 120.75}, "magnetic_order": "none"}, {"method": "r²SCAN+D3", "program": "our DFT code", "values": {"volume": 11.03, "a": 5.549, "b": 4.904, "c": 5.659, "β": 120.77}, "magnetic_order": "none", "vCPU_hours": 0.32, "longest_run": "Our DFT code, r²SCAN+D3 single point (24 atoms, 72 k-points, spin-polarised, light settings): 19 s on 16 vCPUs (Intel Xeon)"}, {"method": "r²SCAN+D4", "program": "our DFT code", "values": {"volume": 11.04, "a": 5.552, "b": 4.904, "c": 5.662, "β": 120.77}, "magnetic_order": "none", "vCPU_hours": 0.36, "longest_run": "Our DFT code, r²SCAN+D4 single point (12 atoms, 120 k-points, spin-polarised, light settings): 21 s on 4 vCPUs (Intel Xeon)"}, {"method": "r²SCAN+rVV10", "program": "our DFT code", "values": {"volume": 11.02, "a": 5.546, "b": 4.905, "c": 5.657, "β": 120.73}, "magnetic_order": "none", "vCPU_hours": 0.46, "longest_run": "Our DFT code, r²SCAN+rVV10 relaxation (12 atoms, 288 k-points, 7 steps): 16 s on 16 vCPUs (Intel Xeon)"}, {"method": "SCAN", "program": "VASP 6.6.1", "values": {"volume": 11.0, "a": 5.542, "b": 4.9, "c": 5.653, "β": 120.71}, "magnetic_order": "none"}], "functionals with a Hubbard U": [{"method": "PBE+U", "program": "our DFT code", "values": {"volume": 12.14}, "magnetic_order": "ferromagnetic", "vCPU_hours": 1.9, "longest_run": "Our DFT code, PBE+U search for the lowest filling of the orbitals (12 atoms, 3×3×3 k-mesh, spin-polarised, light settings): 2.1 min on 4 vCPUs (Intel Xeon)", "notes_on_the_results": {"notes": ["Its relaxed structure has space group P4_2/mnm."]}}, {"method": "r²SCAN+U", "program": "our DFT code", "values": {"volume": 11.42, "a": 5.622, "b": 4.896, "c": 5.686, "β": 118.9}, "magnetic_order": "antiferromagnetic, undecided", "vCPU_hours": 3.1, "longest_run": "Our DFT code, r²SCAN+U search for the lowest filling of the orbitals (12 atoms, 3×3×3 k-mesh, spin-polarised, light settings): 62 s on 4 vCPUs (AMD EPYC)"}], "hybrid functionals": [{"method": "B3LYP", "program": "our DFT code", "values": {"volume": 11.31, "a": 5.594, "b": 4.947, "c": 5.715, "β": 120.85}, "magnetic_order": "none", "vCPU_hours": 8.6, "longest_run": "Our DFT code, B3LYP single point (24 atoms, 48 k-points, spin-polarised): 8.0 min on 16 vCPUs (Intel Xeon)"}, {"method": "HSE06", "program": "our DFT code", "values": {"volume": 11.0, "a": 5.541, "b": 4.91, "c": 5.664, "β": 121.05}, "magnetic_order": "none", "vCPU_hours": 14, "longest_run": "Our DFT code, HSE06 single point (24 atoms, 48 k-points, spin-polarised): 11 min on 16 vCPUs (Intel Xeon)"}, {"method": "HSE06+D3", "program": "our DFT code", "values": {"volume": 10.84, "a": 5.503, "b": 4.895, "c": 5.63, "β": 120.95}, "magnetic_order": "none", "vCPU_hours": 11, "longest_run": "Our DFT code, HSE06+D3 single point (24 atoms, 48 k-points, spin-polarised): 7.6 min on 16 vCPUs (Intel Xeon)"}, {"method": "HSEsol", "program": "our DFT code", "values": {"volume": 10.81, "a": 5.507, "b": 4.883, "c": 5.627, "β": 121}, "magnetic_order": "none", "vCPU_hours": 8.6, "longest_run": "Our DFT code, HSEsol single point (24 atoms, 48 k-points, spin-polarised): 4.7 min on 16 vCPUs (AMD EPYC)"}, {"method": "PBE0", "program": "our DFT code", "values": {"volume": 11.01, "a": 5.539, "b": 4.913, "c": 5.666, "β": 121.03}, "magnetic_order": "none", "vCPU_hours": 9.5, "longest_run": "Our DFT code, PBE0 single point (24 atoms, 48 k-points, spin-polarised): 6.2 min on 16 vCPUs (AMD EPYC)"}, {"method": "r²SCAN0", "program": "our DFT code", "values": {"volume": 10.94, "a": 5.528, "b": 4.892, "c": 5.647, "β": 120.7}, "magnetic_order": "antiferromagnetic", "vCPU_hours": 16, "longest_run": "Our DFT code, r²SCAN0 relaxation (24 atoms, 48 k-points, spin-polarised, 7 steps): 28 min on 16 vCPUs (Intel Xeon)"}, {"method": "r²SCANh", "program": "our DFT code", "values": {"volume": 11.01, "a": 5.541, "b": 4.908, "c": 5.662, "β": 120.91}, "magnetic_order": "none", "vCPU_hours": 14, "longest_run": "Our DFT code, r²SCANh single point (24 atoms, 48 k-points, spin-polarised): 13 min on 16 vCPUs (Intel Xeon)"}]}, "without_a_value": [{"methods": ["r²SCAN-L in VASP"], "why": "Our set-up doesn't run it."}, {"methods": ["OFR2 in VASP"], "why": "Our set-up doesn't run it."}], "notes_on_the_results": {"notes": ["The starting structure is a guess that was made from an entry of the Crystallography Open Database, and that a learned potential may have relaxed, with 12 atoms in the primitive cell."]}}